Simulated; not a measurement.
{"formula": "CrN", "space_group": "Fm-3m", "property": "relaxed structure and ground state", "method": {"name": "HSEsol", "program": "dft", "in_general": "The crystal is relaxed with density functional theory in a plane-wave PAW code, using HSEsol, a hybrid of PBEsol with a quarter of exact exchange at short range, with spin. DFT starts from a learned potential's guess (PET-MAD or PET-OMat) where that lies near the starting structure, and from the starting structure too where the guess goes far. A few collinear magnetic orders are tried wherever a moment survives, and the relaxation keeps the starting symmetry unless such an order lowers it. All this is at 0 K, for perfectly ordered crystals, without zero-point energy, spin–orbit coupling, a Hubbard U or long-range dispersion forces. Here r²SCAN relaxes each crystal first and searches its magnetic orders. HSEsol then relaxes it again on a coarser k-mesh, and its energy is corrected to the usual mesh by the change that r²SCAN shows between the two. In HSE06, where we tested it, that leaves an error of about 2 meV per atom in an insulator, and up to 20 in a metal. Where both functionals give a crystal no moments and a gap of over 0.15 eV, and r²SCAN shows that the coarser mesh displaces its structure, that is corrected in the same way.", "caveats": ["HSEsol keeps HSE06's screening length, which HSE06's authors chose partly by its agreement with 13 solids' measured band gaps, and this crystal may have been among them."]}, "values": {"volume_Å3_per_atom": 8.65, "density_g_per_cm3": 6.33, "formation_energy_eV_per_atom": -0.921, "band_gap_eV": 1.33, "least_direct_gap_eV": 1.77, "magnetic_order": "antiferromagnetic", "net_spin_moment_μB_per_formula_unit": 0.0, "largest_atomic_spin_moment_μB": 2.39}, "structure": {"cell": {"a": 4.106}, "sites": [["Cr", "4a", 0, 0, 0], ["N", "4b", 0.5, 0.5, 0.5]], "relaxed_in": "HSEsol", "starting_structure": "a measured one from the Crystallography Open Database", "before_relaxation": {"space_group": "Fm-3m", "cell": {"a": 4.148}, "sites": [["Cr", "4a", 0, 0, 0], ["N", "4b", 0.5, 0.5, 0.5]]}}, "measured": ["Measured at an unlisted temperature: a = 4.148 Å (Nolze et al., Mineralogical Magazine, 2006; COD 9016422). The relaxed volume is 3.0% smaller."], "notes_on_the_results": {"notes": ["Relaxed CrN: space group Fm-3m, 2 atoms in the primitive cell, 8.65 Å³ per atom, 6.33 g/cm³", "Neighbours: Cr has 6 N at 2.05 Å and 12 Cr at 2.90 Å [CrN₆ octahedron]. N has 6 Cr at 2.05 Å.", "Formation energy: −0.921 eV per atom, from antiferromagnetic bcc Cr (space group Im-3m) and N₂ molecules.", "Magnetism: antiferromagnetic, with no net moment. Spins are opposed in half of the Cr–Cr pairs at 2.90 Å and in 2/3 at 4.11 Å. The spins form (110) layers 1.5 Å apart, two up and two down. The pairs that N bridges at over 140° are Cr–N–Cr at 4.11 Å (180°), 2/3 opposed. The moments within atomic spheres, whose radii are about 0.4 of each atom's shortest bond and so grow with it, are Cr ±2.39 μB. r²SCAN searched the magnetic orders from nine collinear starts, and its best with opposed spins was then relaxed in HSEsol, as were parallel spins. In HSEsol it lies 243 meV per Cr below them, give or take 40 on these k-meshes. Only one of the two has a gap, so they may differ in the state of their orbitals and not just in the coupling of their spins. So that difference isn't given as the energy between orders. In r²SCAN itself, the best order with opposed spins lies 249 meV per Cr below parallel spins.", "This order strains the crystal by up to 1.5% and shifts atoms by up to 0.07 Å, which is averaged out in the structure above.", "r²SCAN had relaxed the crystal to 8.88 Å³ per atom.", "Band gap (HSEsol): 1.33 eV, indirect. The least direct gap is 1.77 eV. That is in the zone of the magnetic cell, which is 4 times as large as the crystal's primitive cell and folds its bands. On this structure r²SCAN's gap is 0.20 eV, and its least direct gap is 0.56 eV."]}, "run_times": {"this_calculation": ["r²SCAN single point, 20 runs: from 2 s (2 atoms, 8×8×8 k-mesh, spin-polarised) to 31 s (8 atoms, 864 k-points, spin-polarised) on 4 vCPUs (Intel Xeon), summing to 3.4 min.", "r²SCAN single point, 2 runs (8 atoms, spin-polarised): 7 s (600 k-points) and 8 s (1,024 k-points, light settings) on 16 vCPUs (Intel Xeon).", "r²SCAN relaxation, 5 runs (spin-polarised): from 8 s (4 atoms, 500 k-points, 5 steps) to 56 s (2 atoms, 22×22×22 k-mesh, 4 steps) on 4 vCPUs (Intel Xeon), summing to 2.8 min.", "r²SCAN relaxation, 3 runs (8 atoms, spin-polarised, 7 steps): from 14 s (486 k-points) to 26 s (240 k-points) on 16 vCPUs (Intel Xeon), summing to 55 s.", "HSEsol single point, 4 runs (spin-polarised): from 7 s (2 atoms, 432 k-points) to 41 s (8 atoms, 108 k-points) on 16 vCPUs (Intel Xeon), summing to 89 s.", "PBEsol+U single point, 12 runs (spin-polarised): from 1 s (2 atoms, 5×5×5 k-mesh) to 10 s (8 atoms, 32 k-points) on 4 vCPUs (Intel Xeon), summing to 55 s.", "PBEsol+U search for the lowest filling of the orbitals, 2 runs (spin-polarised, light settings): 1 s (2 atoms, 5×5×5 k-mesh) and 5 s (8 atoms, 32 k-points) on 4 vCPUs (Intel Xeon).", "HSEsol relaxation, 2 runs (spin-polarised): 19 s (2 atoms, 432 k-points, 4 steps) and 2.4 min (8 atoms, 108 k-points, 5 steps) on 16 vCPUs (Intel Xeon).", "r²SCAN single point with band energies (8 atoms, 540 k-points, bands at 301 k-points, spin-polarised): 11 s on 16 vCPUs (Intel Xeon).", "r²SCAN single point with band energies, 2 runs (8 atoms, 540 k-points, spin-polarised): 31 s (bands at 33 k-points) and 63 s (bands at 10 k-points) on 4 vCPUs (Intel Xeon).", "HSEsol single point with band energies (8 atoms, 108 k-points, bands at 8 k-points, spin-polarised): 65 s on 16 vCPUs (Intel Xeon).", "Together these used 2.4 vCPU-hours."]}}